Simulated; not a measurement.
{"formula": "K3SbTe3", "space_group": "P2_13", "property": "electric field gradients and quadrupole couplings", "method": {"name": "r²SCAN+rVV10", "program": "dft", "known_error": "In our tests on 74 crystals, 83 quadrupole couplings of various elements lay typically 10% from the measured ones, and within 25% four times in five, though small ones can be far off."}, "notes": ["The gradients are for atoms at rest. Vzz is the tensor's principal value of largest size. A coupling is the size of eQVzz/h, for the isotope's tabulated quadrupole moment Q (Stone, IAEA, INDC(NDS)-0833, 2021). A site's number counts its element's sites in the structure's order.", "Spin–orbit coupling is left out, which can move the gradients at and beside Sb and Te. In our tests it moved some heavy elements' by next to nothing, and Bi's in Bi₂Se₃ by over half.", "The remaining notes are on the crystal's structure and ground state.", "The gap in r²SCAN+rVV10 is typically 20 to 30% too narrow, by our tests.", "With spin–orbit coupling a gap in r²SCAN+rVV10 is usually too narrow, so it needn't be nearer the real one than the gap without."], "caution": "The crystal's structure or ground state is in some doubt; see the notes after the results.", "values": {"sites": {"K1": {"Vzz_1e21_V_per_m2": -0.49, "asymmetry": 0.0, "isotope": "39K", "quadrupole_coupling_size_MHz": 0.717, "highest_NQR_line_MHz": 0.358}, "K2": {"Vzz_1e21_V_per_m2": -0.59, "asymmetry": 0.0, "isotope": "39K", "quadrupole_coupling_size_MHz": 0.861, "highest_NQR_line_MHz": 0.431}, "K3": {"Vzz_1e21_V_per_m2": -0.37, "asymmetry": 0.0, "isotope": "39K", "quadrupole_coupling_size_MHz": 0.537, "highest_NQR_line_MHz": 0.268}, "Sb": {"Vzz_1e21_V_per_m2": -18.9, "asymmetry": 0.0, "Vzz_axis": "along ⟨111⟩", "isotope": "121Sb", "quadrupole_coupling_size_MHz": 248, "highest_NQR_line_MHz": 74.3}, "Te": {"Vzz_1e21_V_per_m2": 55.5, "asymmetry": 0.11}}}, "structure": {"cell": {"a": 10.303}, "sites": [["K", "4a", 0.0767, 0.0767, 0.0767], ["K", "4a", 0.3176, 0.3176, 0.3176], ["K", "4a", 0.8262, 0.8262, 0.8262], ["Sb", "4a", 0.5319, 0.5319, 0.5319], ["Te", "12b", -0.0003, 0.2258, 0.3864]], "relaxed_in": "r²SCAN+rVV10", "starting_structure": "a measured one from the Crystallography Open Database"}, "ground_state": {"method": "r²SCAN+rVV10", "program": "dft", "energy_above_hull_meV_per_atom": 0, "magnetic_order": "none"}, "notes_on_the_results": {"notes": ["Among the atoms of Sb, Vzz lies along 4 different directions.", "By Löwdin's projections, Sb's p orbital along the axis of Vzz holds 1.15 electrons, and the two across it 0.88 each on average. These counts move charge from anions to cations, so they compare only between sites with like neighbours, and to about 0.03 electron. In our tests such counts followed large changes of a gradient, but not always those of about 10%.", "The remaining notes are on the crystal's structure and ground state.", "The ground state's band edges weren't searched for again with spin–orbit coupling, so its gap with that may be too wide."]}, "run_times": {"this_property": ["r²SCAN+rVV10 single point with electric field gradients (28 atoms, 54 k-points): 28 s on 16 vCPUs (AMD EPYC).", "r²SCAN+rVV10 single point (28 atoms, 54 k-points): 37 s on 16 vCPUs (AMD EPYC).", "Together these used 17 vCPU-minutes."]}}